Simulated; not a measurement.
{"formula": "Ca2ScRh5Ge2", "space_group": "P4/mbm", "property": "optical response and colour of a metal", "method": {"name": "r²SCAN", "program": "dft", "known_error": "In our tests on 21 metals, its reflectance near 633 nm missed the measured one by 4 percentage points in the median, but by 19 to 28 in copper, TiN and AuAl₂, and in an earlier test by 38 in VN."}, "notes": ["The spectrum is that of independent particles, without local fields or spin–orbit coupling. The free electrons' damping isn't calculated, but taken as 0.1 eV. The transitions between bands are smeared by 0.1 eV, and their lifetimes, which would smooth peaks and dips, are left out.", "A reflectance is a flat surface's at normal incidence, and the colour is that of its mirror reflection in daylight. They and ε are means over polarisations. The film is free-standing and has that mean ε, and the sunlight is AM1.5G. The sphere is far smaller than the wavelength, and a value for a range is a mean over photon energy. The dip is the lowest clear local minimum from 390 to 750 nm, and its place is only rough.", "The lowest plasmon is taken as the first energy at which ε₁ rises through zero with an ε₂ under 2, or under 5 if that zero is sharp. The strongest peak of energy loss can lie far higher. Over 8 eV ε₁ often grazes zero, so the plasmon can be many eV wide, and another zero could have counted. Its energy hasn't been tested against measurement."], "structure": {"cell": {"a": 10.059, "c": 3.396}, "sites": [["Ca", "4g", 0.1726, 0.6726, 0], ["Sc", "2a", 0, 0, 0], ["Rh", "2c", 0, 0.5, 0.5], ["Rh", "8j", 0.068, 0.21, 0.5], ["Ge", "4g", 0.374, 0.874, 0]], "relaxed_in": "r²SCAN", "starting_structure": "a calculated one from the Alexandria database"}, "values": {"unscreened_plasma_energy_of_free_electrons_eV": 3.62, "least_unscreened_plasma_energy_over_polarisations_eV": 2.87, "polarisation_of_plasmon_and_onset": "along c", "lowest_plasmon_eV": 12.28, "interband_onset_eV": null, "reflectance_percent": {"450 nm": 38, "550 nm": 47, "633 nm": 52, "650 nm": 52}, "permittivity_at_633_nm": {"ε1": -2.2, "ε2": 14}, "dip_in_reflectance": {"wavelength_nm": 390, "reflectance_percent": 34}, "interband_ε2": {"0.5 eV": 85, "0.75 eV": 43, "1 eV": 28, "1.25 eV": 21, "1.5 eV": 17, "2 eV": 14, "3 eV": 8.5, "5 eV": 8.5}, "plasmonic_quality_−ε1/ε2_at_633_nm": 0.16, "colour_CIELAB": {"L*": 74, "a*": 1, "b*": 10, "C*": 10}, "sunlight_absorbed_by_an_opaque_piece_percent": 44, "daylight_through_a_10_nm_film_percent": 36, "width_of_hyperbolic_range_eV": 0.0, "absorption_of_a_small_sphere_in_water_um2_per_um3": {"400 to 700 nm": 22, "700 to 1350 nm": 6.6}, "mean_interband_ε2_from_800_to_2500_nm": 34}, "ground_state": {"method": "r²SCAN", "program": "dft", "energy_above_hull_meV_per_atom": 73, "magnetic_order": "none"}, "notes_on_the_results": {"notes": ["The free electrons' plasma energy is 3.62 eV (2.9 across c and 4.8 along c). The plasmon is given for light polarised along c, where the crystal conducts best. That polarisation's ε₁ first rises through zero at 2.63 eV, but with an ε₂ of 8.8 that is too damped to count as a plasmon. The lowest zero that is sharp, or has little loss, is the plasmon at 12.28 eV.", "Up to 8 eV, the mean ε₂ of the transitions between bands has a local peak of 11 at 4.1 eV. For light polarised along c, the ε₂ of the transitions between bands is already over 1 at 0.3 eV, the lowest energy that is looked at, so no onset is given. A clear window, in which it stays under 1 just above the plasmon, is looked for only where the plasmon lies under 5 eV.", "At 633 nm, depending on the polarisation, it reflects 53% across c and 50% along c, a contrast of 3 points.", "The absorption of a small sphere of it in water has no strong, clear peak between 0.5 and 5 eV, but rises to 59 μm² per μm³ by 5 eV. The sphere's plasmon needs ε₁ near −3.5 and a small ε₂.", "From 5.59 eV to 5.91 eV, ε₁ is negative for one polarisation and positive for another, and that is the widest of several such stretches. But to count as hyperbolic it has to be larger in size than ε₂ in both, and no such range is 0.05 eV wide. Within that stretch it comes nearest at 5.80 eV, where ε is −1.6 + 6.0i across c and 0.98 + 7.7i along c."]}, "run_times": {"this_property": ["r²SCAN single point with independent-particle optics (20 atoms, 162 k-points, 330 bands, k·p interpolation between the k-points): 7.1 min on 4 vCPUs (Intel Xeon)."]}}